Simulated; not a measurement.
{"formula": "LaPdAu11", "space_group": "C2/m", "property": "optical response and colour of a metal", "method": {"name": "r²SCAN", "program": "dft", "known_error": "In our tests on 21 metals, its reflectance near 633 nm missed the measured one by 4 percentage points in the median, but by 19 to 28 in copper, TiN and AuAl₂, and in an earlier test by 38 in VN."}, "notes": ["The spectrum is that of independent particles, without local fields or spin–orbit coupling. The free electrons' damping isn't calculated, but taken as 0.1 eV. The transitions between bands are smeared by 0.1 eV, and their lifetimes, which would smooth peaks and dips, are left out.", "A reflectance is a flat surface's at normal incidence, and the colour is that of its mirror reflection in daylight. They and ε are means over polarisations. The film is free-standing and has that mean ε, and the sunlight is AM1.5G. The sphere is far smaller than the wavelength, and a value for a range is a mean over photon energy.", "r²SCAN puts the filled d bands of Au too high, so any transitions from them begin too low, in a true metal by some tenths of an eV. r²SCAN misplaces the f levels of La, so the transitions from or to them are unreliable.", "The lowest plasmon is taken as the first energy at which ε₁ rises through zero with an ε₂ under 2, or under 5 if that zero is sharp."], "structure": {"cell": {"a": 5.605, "b": 13.551, "c": 7.065, "beta": 112.16}, "sites": [["La", "2a", 0, 0, 0], ["Pd", "2c", 0, 0, 0.5], ["Au", "2d", 0, 0.5, 0.5], ["Au", "4e", 0.25, 0.25, 0], ["Au", "8j", 0.1092, 0.3931, 0.2159], ["Au", "8j", 0.1607, 0.1704, 0.3516]], "relaxed_in": "r²SCAN", "starting_structure": "a calculated one from the Alexandria database"}, "values": {"unscreened_plasma_energy_of_free_electrons_eV": 4.26, "least_unscreened_plasma_energy_over_polarisations_eV": 3.36, "polarisation_of_plasmon_and_onset": "in the direction in which the crystal conducts best", "lowest_plasmon_eV": null, "interband_onset_eV": null, "reflectance_percent": {"450 nm": 52, "550 nm": 58, "633 nm": 61, "650 nm": 62}, "permittivity_at_633_nm": {"ε1": -7.2, "ε2": 17}, "interband_ε2": {"0.5 eV": 95, "0.75 eV": 68, "1 eV": 47, "1.25 eV": 29, "1.5 eV": 20, "2 eV": 16, "3 eV": 9.7, "5 eV": 5.3}, "plasmonic_quality_−ε1/ε2_at_633_nm": 0.43, "colour_CIELAB": {"L*": 81, "a*": 1, "b*": 6, "C*": 6}, "sunlight_absorbed_by_an_opaque_piece_percent": 35, "daylight_through_a_10_nm_film_percent": 29, "width_of_hyperbolic_range_eV": 0.0, "absorption_of_a_small_sphere_in_water_um2_per_um3": {"400 to 700 nm": 21, "700 to 1350 nm": 4.4}, "mean_interband_ε2_from_800_to_2500_nm": 49}, "ground_state": {"method": "r²SCAN", "program": "dft", "energy_above_hull_meV_per_atom": 13, "magnetic_order": "none"}, "notes_on_the_results": {"notes": ["The free electrons' plasma energy is 4.26 eV (4.8 nearly perpendicular to the ab plane, 4.5 along b and 3.4 at 9° from a). The plasmon is given for light polarised in the direction in which the crystal conducts best. That polarisation's ε₁ first rises through zero at 6.58 eV, but with an ε₂ of 3.5 that is too damped to count as a plasmon. With such a loss a zero counts only if its width is under a fifth of its energy, and this one's width is 5.04 eV. That polarisation has no plasmon up to 24 eV.", "For light polarised in the direction in which the crystal conducts best, the ε₂ of the transitions between bands is already over 1 at 0.3 eV, the lowest energy that is looked at, so no onset is given.", "At 633 nm, depending on the polarisation, the reflectance runs from 60 to 63%, a contrast of 2 points by the unrounded values.", "The absorption of a small sphere of it in water has no strong, clear peak between 0.5 and 5 eV, but rises to 89 μm² per μm³ by 5 eV. The sphere's plasmon needs ε₁ near −3.5 and a small ε₂.", "From 6.57 eV to 6.93 eV, ε₁ is negative for one polarisation and positive for another, and that is the widest of several such stretches. But to count as hyperbolic it has to be larger in size than ε₂ in both, and no such range is 0.05 eV wide. Within that stretch it comes nearest at 6.65 eV, where ε is −0.15 + 3.4i at 16° from a and 0.16 + 3.4i at 38° from c."]}, "run_times": {"this_property": ["r²SCAN single point with independent-particle optics (13 atoms, 288 k-points, 210 bands, k·p interpolation between the k-points): 55 s on 16 vCPUs (AMD EPYC)."]}}